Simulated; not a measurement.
{"formula": "Cs2Sc2PaS6", "space_group": "C2/m", "property": "band gap", "method": {"name": "HSE06, without phonons or spin–orbit coupling", "program": "dft", "known_error": "We have no test on such magnets, and in our tests on four magnetic dioxides of actinides HSE06 missed the measured gap by 0.3 eV on average."}, "notes": ["The least direct gap is taken within one spin.", "HSE06 with spin–orbit coupling isn't set up here for magnets.", "Spin–orbit coupling, which is left out, splits a partly filled f shell, and may change this gap markedly.", "Coordinates of k are in the reciprocal axes of the conventional cell.", "The remaining notes are on the crystal's structure and ground state.", "Few compounds of Pa have been made, so a missing competing phase is likelier than usual.", "A partly filled 5f shell has several states in r²SCAN, and a calculation can end in one that is up to 0.1 eV per atom above the lowest, with another gap and another ranking of the magnetic orders.", "r²SCAN puts the filled 5f levels of protactinium too high and the empty ones too low, so the real gap may be much wider than r²SCAN's.", "The ground state's two gaps alone don't show whether spin–orbit coupling has inverted the bands.", "r²SCAN+rVV10 can choose the wrong magnetic order, or give one to a crystal that really has none."], "caution": "The crystal's structure or ground state is in some doubt; see the notes after the results.", "structure": {"cell": {"a": 6.692, "b": 11.657, "c": 8.448, "beta": 105.24}, "sites": [["Cs", "4g", 0, 0.1659, 0], ["Sc", "4h", 0, 0.3334, 0.5], ["Pa", "2c", 0, 0, 0.5], ["S", "4i", 0.2887, 0, 0.3246], ["S", "8j", 0.2302, 0.1727, 0.6743]], "relaxed_in": "r²SCAN+rVV10", "starting_structure": "a calculated one from the Alexandria database"}, "values": {"band_gap_eV": 1.63, "gap_type": "indirect, but nearly direct", "valence_top_at": "zone-boundary point k = (0, 1, 0)", "conduction_bottom_at": "zone-boundary point k = (0.5, 0.5, −0.5)", "least_direct_gap_eV": 1.64, "least_direct_gap_at": "zone-boundary point k = (0.5, 0.5, −0.5)", "band_gap_with_spin_orbit_eV": null}, "ground_state": {"method": "r²SCAN+rVV10", "program": "dft", "energy_above_hull_meV_per_atom": 9, "band_gap_eV": 0.28, "band_gap_with_spin_orbit_eV": 0.17, "magnetic_order": "ferromagnetic", "kind_of_order_is_decided_in_this_method": false}, "notes_on_the_results": {"notes": ["Both edges belong to the majority spin.", "The remaining notes are on the crystal's structure and ground state.", "The ground state's moments on protactinium are the spins alone, without the orbital moments that spin–orbit coupling brings. The real moments on protactinium, and their order, may be quite different, or they may vanish.", "The magnetic order is undecided, since the lowest states are too close to rank with confidence."]}, "run_times": {"this_property": ["HSE06 single point with band energies, 2 runs (11 atoms, 3×3×3 k-mesh, bands at 5 k-points, spin-polarised): 3.0 to 3.5 min each on 16 vCPUs (Intel Xeon).", "PBEsol+U single point, 2 runs (11 atoms, 12 k-points, spin-polarised): 13 to 14 s each on 4 vCPUs.", "PBEsol+U search for the lowest filling of the orbitals (11 atoms, 12 k-points, spin-polarised, light settings): 13 s on 4 vCPUs (AMD EPYC).", "Together these used 1.8 vCPU-hours."]}}